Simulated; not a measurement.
{"title": "A matched pair for the selective deposition of Mo: Mo(MeCp)(CO)₂(NO), with no inhibitor, on Pt(111) and on SiO₂", "precursor": "Mo(MeCp)(CO)₂(NO) [dicarbonyl(methylcyclopentadienyl)(nitrosyl)molybdenum]", "co-reactant": "H₂ [hydrogen]", "series": ["Selective deposition: Mo(MeCp)(CO)₂(NO) [dicarbonyl(methylcyclopentadienyl)(nitrosyl)molybdenum], with no inhibitor, on two surfaces. The first is each member in turn, and the second is amorphous SiO₂ with 4.1 OH per nm²", "Selective deposition: each precursor, with no inhibitor, on two surfaces. The first is bare Pt(111), and the second is amorphous SiO₂ with 4.1 OH per nm²"], "method": "Plane-wave PAW DFT, on periodic slabs. Learned potentials quenched any glass and proposed the poses and paths, and r²SCAN+rVV10 refined the lowest, so it gives the structures, bond lengths and charges. The other functionals' energies are single points on those structures, with hybrids only where the slab has a gap. A lower pose or path may exist, and only a few sorts of first reaction were searched.", "known_errors": "Such calculations failed our test of whether they predict a measured selectivity. A kinetic rule, which we fixed beforehand, turned their energies into a call of growth on one surface, on the other, or with no selectivity. It was right for 22 of 50 published cases (44%), where always saying “no selectivity” is right for 25. Of the 25 selective cases it got 6 and had 3 backwards, and it called 9 of the other 25 selective. Where all the functionals agreed it was right for 19 of 38. On 24 further cases it got 11, as does that same guess. This tests the slabs, the energies and that rule together, and says nothing of any one energy's accuracy. The simpler comparisons of rates that are given here weren't tested themselves, and neither they nor the methods' agreement should be read as a forecast of whether or where a film grows. Each surface is one small, ideal patch, which is taken to stay as it is. A rate is that of the most reactive site that was found, however scarce, so a face with few such sites can seem as reactive as one with many. Steps, grain boundaries, dirt, later reactions, the precursor's decomposition in the gas and the growth of nuclei are left out, so a ratio of first steps' rates isn't a film's selectivity. This method's transition states missed our check against measurements: r²SCAN+rVV10 put 18 of 19, mostly of small molecules on silicon and metals, lower against the gas than experiments do, and was off by 0.38 eV on average (76% of their mean size, or 3.7 decades in a rate at 250 °C), and rev-vdW-DF2 by 0.30 eV (59%). A second check judged r²SCAN+rVV10's mean errors by pass marks that we fixed beforehand. Its measurements are mostly of small molecules, and its desorptions mostly of weakly bound ones, near 200 K. The 55 free-energy barriers to desorption from metals were 22% off, mostly too high, which passes, but is no better than guessing one value for all (rev-vdW-DF2 was 30% off, mostly too low, and misses). Without Au and Ag r²SCAN+rVV10's error is 32%, which would miss. The 31 on bare oxides and graphite were 18% off, which passes (rev-vdW-DF2 was 29% off, and misses). The 20 prefactors of desorption were 1.5 decades off, mostly too high, which only just passes, but is no better than guessing one value for all. The 16 free-energy barriers to a first reaction on metals were 26% off, mostly too low, which misses (rev-vdW-DF2 was 26% off, mostly too low, and misses). The 14 free-energy barriers to a layer's decomposition on metals were 51% off, mostly too high, which misses, and is no better than guessing one value for all (rev-vdW-DF2 was 50% off, and misses). The worst was four times too high, in a perfect layer that left its fragments no free site, and 3 more layers gave no value. The 10 chances that a precursor reacts at a collision were 4.2 decades off, too high in 8, which misses, and is no better than guessing one value for all (rev-vdW-DF2 was 4.0 decades off, too high in 8, and misses). About half of those references are our estimates from the dose that saturates a face, whereas the calculation is for its best site. The 12 chances that H₂ or CH₄ reacts at a collision with a metal were 1.6 decades off, too high in 12, which passes (rev-vdW-DF2 was 1.0 decades off, too high in 10, and passes). The 43 full layers' densities were 27% off, which misses. On metals the outcome was right for 42 of 43 molecules that react on heating, and 18 of 27 that leave whole, which misses. Another 5 of its slowest cases hadn't ended. No rate was checked for a precursor of Mo, Ru or Hf, on a native oxide, or for any precursor on a layer. The SiO₂ slab isn't in its lowest form. The values here count from the slab as it was prepared, unless they say otherwise.", "definitions": "Energies are electronic ones, in eV, with no zero-point term. A binding energy, a top and a reaction energy count from the surface and the molecule apart, and are negative where they lie lower. A reaction's top is its highest saddle, or what stands in for one, and its products may lie higher still. Its barrier is that top above the whole molecule's bound state, as it's given. No barrier was searched between that state and the gas or a path's start, so the desorption barrier is taken as the binding's size. A reaction's values are those of the site where its path was followed, and its product may lie lower at another. A table of the fastest reaction's rates takes each method's own fastest at each temperature. A star marks what is bound to the surface, and ·H a molecule or ligand that has taken up a hydrogen.", "rates": {"about": "Rates are by transition-state theory, from each named method's energies on r²SCAN+rVV10's structures, with a value for each temperature. The spread is the range of the methods' logarithms. rev-vdW-DF2 and optB88-vdW are close kin, so their agreement shows little. Gases are ideal, with their translation, rigid rotation, symmetry number and spin. Calculated vibrations are r²SCAN+rVV10's harmonic ones, of the whole molecule and of the surface's light atoms that it engages. A small imaginary one counts as real, and any under 50 cm⁻¹ is raised to that. Estimated vibrations come from a rule of ours, which turns a gas's rigid motions into soft vibrations and is fitted to calculated ones, so their prefactors are only typical ones. On 919 calculated states, most of them outside that fit, it misses the free energy's thermal part by 12% on average (about 13-fold in a rate at 280 °C), and by far more with bulky ligands, so it's shifted to match a like calculated state where there is one. Where H₂ meets a precursor's fragment, the estimate for a top or an added product is instead the median of the like calculated ones, which misses those by 7% on average. Every site is taken to cover 0.2 nm², to match the calculated one, to ignore its neighbours and to trap each molecule that strikes it while it's empty. Desorption follows from that by detailed balance. “At once” marks a constant over kT/h, about 10¹³ s⁻¹, where this theory fails and no spread is given. A reaction's rate is how fast an unreacted site is converted for good, if that were its only reaction. A product can fall back until its by-product leaves, or until a further step uses it up, which is assumed to take a second. Only the time that a site spends unreacted is counted, so a rate can exceed that step's. A reaction with no barrier, whose product lies below the bound molecule, is taken straight from the gas, with no wait as that molecule, so its rate is an upper limit. An H atom that splits off an arriving molecule on a metal is assumed not to return. The rate includes the wait for a molecule, so it can't exceed the collisions, and methods that all reach that limit may still differ on the barrier. Tunnelling, other conformers and a weakly bound molecule's free gliding are left out, so the spread isn't the whole error. These are single steps on an ideal face, and not rates of growth.", "celsius": [150, 250, 350], "pressures_Pa": {"precursor": 10, "co-reactant": 100}}, "surfaces": {"Pt(111)": {"is": "bare Pt(111)", "work_function_eV": {"r²SCAN+rVV10": 5.82}}, "SiO₂": {"is": "amorphous SiO₂ with 4.1 OH per nm²", "note": "This is one patch of 1.5 nm² of one glass, whose sites differ from each other and from other patches'. It has strained small rings, and hollows about 5 Å deep.", "slab's_band_edges_from_the_vacuum_eV": {"r²SCAN+rVV10": {"highest_filled": -8.15, "lowest_empty": -1.93}, "HSE06-D3(BJ)": {"highest_filled": -9.09, "lowest_empty": -1.75}}}}, "precursor_on_the_clean_surfaces": {"SiO₂": {"cell": "1.45 nm², 101 atoms before the gas, 1×1 k-points and 540 eV", "doubts": ["Some of these results are doubtful; see the notes after them."], "whole_molecule": {"held_by": "2 hydrogen bonds between its O and the face's H", "shortest_distances_Å": {"its O to the face's H": 1.76}, "its_most_stretched_bond": "N–O, by 3%", "bader_charge_of_the_bound_molecule_e": 0.03, "binding_energy_eV": {"r²SCAN+rVV10": -1.17, "rev-vdW-DF2": -1.04, "optB88-vdW": -1.4, "HSE06-D3(BJ)": -1.32, "ωB97M-V": -1.34, "spread": "0.36 eV (31%)"}, "vibrations": "calculated", "desorption": {"log10_prefactor_per_second_at_250_C": 19.3, "log10_rate_constant_per_second": {"r²SCAN+rVV10": [6.5, 9.0, 10.6], "rev-vdW-DF2": [8.1, 10.2, 11.7], "optB88-vdW": [3.7, 6.7, 8.7], "HSE06-D3(BJ)": [4.7, 7.5, 9.4], "ωB97M-V": [4.5, 7.3, 9.2], "spread": [4.4, 3.5, 3.0]}}}, "fastest_reaction_by_r²SCAN+rVV10_at_250_C": {"equation": "O–H* + Mo(MeCp)(CO)₂(NO) → O–Mo(CO)₂(NO)* + MeCpH", "sort": "exchange of its MeCp with the face's O–H", "lengths_at_its_top_Å": {"O–H, parting": 0.98, "H–C, forming": 1.93, "Mo–O, forming": 2.52}, "barrier_eV": {"r²SCAN+rVV10": 1.79, "rev-vdW-DF2": 1.82, "optB88-vdW": 1.83, "HSE06-D3(BJ)": 1.87, "ωB97M-V": 2.08, "spread": "0.29 eV (16%)"}, "reaction_energy_with_the_by_product_in_the_gas_eV": {"r²SCAN+rVV10": 0.56, "rev-vdW-DF2": 0.67, "optB88-vdW": 0.36, "HSE06-D3(BJ)": 0.55, "ωB97M-V": 0.63, "spread": "0.31 eV (55%)"}, "desorption_barrier_of_the_by_product_eV": {"r²SCAN+rVV10": 1.0, "rev-vdW-DF2": 0.9, "optB88-vdW": 1.02, "HSE06-D3(BJ)": 0.94, "ωB97M-V": 1.04, "spread": "0.14 eV (14%)"}, "vibrations": "calculated", "log10_prefactor_per_second_at_250_C": 14.2}, "log10_rate_of_the_fastest_reaction_per_site_per_second": {"r²SCAN+rVV10": [-9.2, -7.7, -6.6], "rev-vdW-DF2": [-11.1, -9.2, -7.9], "optB88-vdW": [-7.5, -5.8, -5.0], "HSE06-D3(BJ)": [-8.4, -6.9, -6.0], "ωB97M-V": [-8.6, -7.2, -6.3], "spread": [3.6, 3.4, 2.9]}, "other_reactions": [{"equation": "Mo(MeCp)(CO)₂(NO) → Mo(MeCp)(CO)(NO)* + CO", "doubts": ["Some of these results are doubtful; see the notes after them."], "r²SCAN+rVV10": {"reaction_energy_with_the_by_product_in_the_gas_eV": 0.7}, "notes_on_the_results": {"doubts": ["Another proposed path, which might be lower, came to nothing in DFT."]}}], "notes_on_the_results": {"doubts": ["D3's coefficients for Mo switch near these structures, by a step of about 0.09 eV for each such atom, so HSE06-D3(BJ)'s values are less sure."]}}}, "co_reactant_on_the_clean_surface": {"Pt(111)": {"cell": "1.07 nm², 64 atoms before the gas, 3×3 k-points and 570 eV", "doubts": ["Some of these results are doubtful; see the notes after them."], "whole_molecule": {"held_by": "no bond or hydrogen bond, going by distances", "shortest_distances_Å": {"its H to the face's Pt": 2.55}, "bader_charge_of_the_bound_molecule_e": -0.01, "binding_energy_eV": {"r²SCAN+rVV10": -0.08, "rev-vdW-DF2": -0.05, "optB88-vdW": -0.07, "spread": "0.03 eV"}, "vibrations": "calculated", "desorption": {"log10_prefactor_per_second_at_250_C": 11.1, "log10_rate_constant_per_second": {"r²SCAN+rVV10": [11.1, 11.1, 11.1], "rev-vdW-DF2": [11.4, 11.4, 11.3], "optB88-vdW": [11.2, 11.2, 11.2], "spread": [0.3, 0.3, 0.2]}}}, "fastest_reaction_by_r²SCAN+rVV10_at_250_C": {"equation": "H₂ → H* + H* (one of its paths)", "doubts": ["Some of these results are doubtful; see the notes after them."], "sort": "a reaction in which its H–H bond parts", "bader_charge_of_the_gas's_atoms_at_its_end_e": -0.01, "reaction_energy_eV": {"r²SCAN+rVV10": -1.05, "rev-vdW-DF2": -0.78, "optB88-vdW": -0.69, "spread": "0.36 eV (34%)"}, "vibrations": "calculated", "notes_on_the_results": {"doubts": ["No barrier was found on the path to its product. By r²SCAN+rVV10 at 250 °C its H could return within a second, so its rate holds only if that H is carried off."]}}, "log10_rate_of_the_fastest_reaction_per_site_per_second": {"r²SCAN+rVV10": [6.3, 6.2, 6.2], "rev-vdW-DF2": [6.3, 6.2, 6.2], "optB88-vdW": [6.3, 6.2, 6.2], "spread": [0.0, 0.0, 0.0]}, "other_reactions": [{"equation": "H₂ → H* + H* (one of its paths)", "doubts": ["Some of these results are doubtful; see the notes after them."], "r²SCAN+rVV10": {"top_eV": -0.06, "reaction_energy_eV": -1.05}, "notes_on_the_results": {"doubts": ["Its saddle is very loose, or another motion's."]}}], "notes_on_the_results": {"doubts": ["The program warned of the electronic state or energy of the bound molecule (unconfirmed nonmagnetic state)."]}}}, "co_reactant_on_what_the_precursor_leaves_at_250_C": {"SiO₂": {"the_fragment": "It's the product of O–H* + Mo(MeCp)(CO)₂(NO) → O–Mo(CO)₂(NO)* + MeCpH. The fragment is taken as given. By r²SCAN+rVV10 at 250 °C and 10 Pa it forms at 10^-7.7 s⁻¹ for each site. An atom that is called the face's may be the fragment's.", "cell": "1.45 nm², 107 atoms before the gas, 1×1 k-points and 540 eV", "whole_molecule": {"held_by": "no bond or hydrogen bond, going by distances", "shortest_distances_Å": {"its H to the face's Mo": 2.08}, "its_most_stretched_bond": "H–H, by 4%", "bader_charge_of_the_bound_molecule_e": 0.01, "binding_energy_eV": {"r²SCAN+rVV10": -0.31, "rev-vdW-DF2": -0.26, "optB88-vdW": -0.26, "HSE06-D3(BJ)": -0.32, "ωB97M-V": -0.34, "spread": "0.08 eV (26%)"}, "vibrations": "calculated", "desorption": {"log10_prefactor_per_second_at_250_C": 14.9, "log10_rate_constant_per_second": {"r²SCAN+rVV10": [12.5, 12.9, "at once"], "rev-vdW-DF2": ["at once", "at once", "at once"], "optB88-vdW": ["at once", "at once", "at once"], "HSE06-D3(BJ)": [12.4, 12.9, "at once"], "ωB97M-V": [12.1, 12.6, 13.0]}}}, "fastest_reaction_by_r²SCAN+rVV10_at_250_C": {"equation": "Mo(CO)₂(NO)* + H₂ → Mo(CO)(NO)(H₂)* + CO", "doubts": ["Some of these results are doubtful; see the notes after them."], "sort": "displacement of the fragment's CO", "lengths_at_its_top_Å": {"Mo–C, parting": 3.67, "Mo–H, forming": 1.73}, "barrier_eV": {"r²SCAN+rVV10": 1.64, "rev-vdW-DF2": 1.67, "optB88-vdW": 1.64, "HSE06-D3(BJ)": 1.52, "ωB97M-V": 1.22, "spread": "0.45 eV (27%)"}, "top_eV": {"r²SCAN+rVV10": 1.33, "rev-vdW-DF2": 1.42, "optB88-vdW": 1.38, "HSE06-D3(BJ)": 1.2, "ωB97M-V": 0.88, "spread": "0.54 eV (41%)"}, "reaction_energy_with_the_by_product_in_the_gas_eV": {"r²SCAN+rVV10": 1.46, "rev-vdW-DF2": 1.47, "optB88-vdW": 1.54, "HSE06-D3(BJ)": 1.33, "ωB97M-V": 1.03, "spread": "0.51 eV (35%)"}, "desorption_barrier_of_the_by_product_eV": {"r²SCAN+rVV10": 0.33, "rev-vdW-DF2": 0.28, "optB88-vdW": 0.38, "HSE06-D3(BJ)": 0.2, "ωB97M-V": 0.29, "spread": "0.18 eV (55%)"}, "vibrations": "calculated", "log10_prefactor_per_second_at_250_C": 13.2, "notes_on_the_results": {"doubts": ["Its saddle is very loose, or another motion's."]}}, "log10_rate_of_the_fastest_reaction_per_site_per_second": {"r²SCAN+rVV10": [-12.1, -8.9, -6.8], "rev-vdW-DF2": [-13.1, -9.7, -7.5], "optB88-vdW": [-12.6, -9.4, -7.2], "HSE06-D3(BJ)": [-10.6, -7.7, -5.8], "ωB97M-V": [-6.7, -4.6, -3.2], "spread": [6.4, 5.1, 4.3]}, "other_reactions": [{"equation": "Mo(CO)₂(NO)* + H₂ → MoH(CO)₂(NO)* + H*, with that H on an atom that held the fragment", "r²SCAN+rVV10": {"top_eV": 0.67, "reaction_energy_eV": 0.55}, "notes_on_the_results": {"doubts": ["At 250 °C its product mostly falls back."]}}]}}, "comparison": {"about": "These are calculated steps on ideal slabs, and no forecast of whether or where a film grows, even where the methods agree. A rule that we built on such steps called 22 of 50 published cases of selective deposition rightly (44%), where always saying “no selectivity” gets 25. What follows comes from the same states as the rates above. The precursor's uptake is how often an empty site gains it for at least a second. Where the bound molecule stays that long, every collision is assumed to count, less any that a calculated saddle before that state turns back. Otherwise it's the collisions times the chance of its likeliest reaction that leaves its central atom there. It has a range where a product can fall back or carry that atom off, or where the whole molecule, if it ignored its neighbours, would fill most sites but leaves within a second, as the further step that uses that state up takes a second or no time. Where r²SCAN+rVV10 has a by-product leave within that second, its calculated exit is the further step, and gives no range.", "log10_of_the_precursor's_uptake_on_Pt(111)_over_that_on_SiO₂": {"r²SCAN+rVV10": [13.4, 11.8, 10.7], "rev-vdW-DF2": [15.3, 13.4, 12.0], "optB88-vdW": ["0.0 to 11.1", 9.9, 9.1], "spread": [15.3, 3.5, 2.9]}, "at_250_C": "By r²SCAN+rVV10, on Pt(111) the precursor binds by 3.3 eV and stays, and is assumed to be taken up at every collision, which is an upper limit, as any barrier on its way in is left out. On SiO₂ the precursor is taken up by reacting (O–H* + Mo(MeCp)(CO)₂(NO) → O–Mo(CO)₂(NO)* + MeCpH), at about 10^-8 s⁻¹. Its calculated uptake is at least tenfold faster on Pt(111) by all 3 methods."}, "run_times": {"about": "Measured hours of all the calculations that this pair draws on, most of which other records share. A card is a GPU.", "programs": ["dft", "dft", "PET-MAD-S 1.6.0", "simple-dftd3 1.7"], "r²SCAN+rVV10": {"core_hours": 1417.23}, "rev-vdW-DF2": {"core_hours": 77.41}, "optB88-vdW": {"core_hours": 75.16}, "HSE06-D3(BJ)": {"core_hours": 53.0, "card_hours": 0.01}, "ωB97M-V": {"core_hours": 202.15, "card_hours": 0.01}, "searches, and other runs": {"core_hours": 248.49, "card_hours": 0.11}}}